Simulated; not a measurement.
{"formula": "MgAl2Si6O16", "space_group": "P1", "property": "band gap", "method": {"name": "HSE06, without phonons or spin–orbit coupling, but for the values that name the coupling", "program": "dft"}, "notes": ["Coordinates of k are in the reciprocal axes of the conventional cell."], "caution": "The crystal's structure or ground state is in some doubt; see the notes after the results.", "structure": {"cell": {"a": 5.017, "b": 8.584, "c": 8.658, "alpha": 84.52, "beta": 88.7, "gamma": 88.82}, "sites": [["Mg", "1a", 0.0017, 0.0018, -0.001], ["Al", "1a", 0.1951, 0.6166, 0.1563], ["Al", "1a", 0.4749, 0.1254, 0.0166], ["Si", "1a", 0.0084, 0.614, 0.5154], ["Si", "1a", 0.3248, 0.1067, 0.6643], ["Si", "1a", 0.5028, 0.7491, 0.6602], ["Si", "1a", 0.6895, 0.7503, 0.0017], ["Si", "1a", 0.8329, 0.2658, 0.5145], ["Si", "1a", 0.9789, 0.2702, 0.1605], ["O", "1a", 0.0144, 0.7598, 0.0277], ["O", "1a", 0.0352, 0.1302, 0.5878], ["O", "1a", 0.1148, 0.4314, 0.1117], ["O", "1a", 0.1125, 0.6483, 0.3429], ["O", "1a", 0.2027, 0.1247, 0.1482], ["O", "1a", 0.2348, 0.654, 0.6375], ["O", "1a", 0.2749, 0.122, 0.85], ["O", "1a", 0.4341, 0.9344, 0.6399], ["O", "1a", 0.5351, 0.6433, 0.1302], ["O", "1a", 0.537, 0.2329, 0.5889], ["O", "1a", 0.619, 0.7035, 0.8315], ["O", "1a", 0.6226, 0.9384, 0.0095], ["O", "1a", 0.7378, 0.7165, 0.5383], ["O", "1a", 0.7661, 0.222, 0.0335], ["O", "1a", 0.8295, 0.256, 0.3289], ["O", "1a", 0.9324, 0.4312, 0.5591]], "relaxed_in": "r²SCAN", "starting_structure": "a calculated one from the Alexandria database"}, "values": {"band_gap_eV": 6.37, "gap_type": "direct", "valence_top_at": "Γ", "conduction_bottom_at": "Γ", "least_direct_gap_eV": 6.37, "band_gap_with_spin_orbit_eV": 6.37}, "ground_state": {"method": "r²SCAN", "program": "dft", "energy_above_hull_meV_per_atom": 90, "band_gap_eV": 5.23, "magnetic_order": "none"}, "notes_on_the_results": {"notes": ["The valence bands are as high at a point near k = (0.25, −0.11, 0.11), to within 0.01 eV.", "Spin–orbit coupling doesn't change the gap in r²SCAN on this structure, and so is taken not to change HSE06's.", "The remaining notes are on the crystal's structure and ground state.", "Another structure of this formula, one from the Materials Project in space group P1 too but with its atoms arranged differently, lies 20 meV per atom below the crystal."], "on_the_method": {"known_error": "In our tests on 19 crystals other than halides to which it gave over 6 eV, HSE06 missed the measured gap, mostly an edge of absorption, by 0.65 eV on average, and was usually too narrow."}}, "run_times": {"this_property": ["HSE06 single point with band energies (25 atoms, 18 k-points, bands at 8 k-points): 43 s on 16 vCPUs (Intel Xeon).", "r²SCAN+SOC single point with band energies (25 atoms, 24 k-points, with a search for the band edges over many further k-points): 2.8 min on 16 vCPUs (Intel Xeon).", "Together these used 56 vCPU-minutes.", "Of these, the runs added for a study of the band edges with spin–orbit coupling (methods run: r²SCAN+SOC) used 45 vCPU-minutes.", "A calculation may also rest on runs that weren't added for it."]}}